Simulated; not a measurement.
{"formula": "LiAgPdBr6", "space_group": "P-31c", "property": "electric field gradients and quadrupole couplings", "method": {"name": "r²SCAN+rVV10", "program": "dft", "known_error": "In our tests on 74 crystals, 83 quadrupole couplings of various elements lay typically 10% from the measured ones, and within 25% four times in five, though small ones can be far off."}, "notes": ["The gradients are for atoms at rest. Vzz is the tensor's principal value of largest size. A coupling is the size of eQVzz/h, for the isotope's tabulated quadrupole moment Q (Stone, IAEA, INDC(NDS)-0833, 2021).", "The remaining notes are on the crystal's structure and ground state.", "r²SCAN+rVV10 puts Cu's and Ag's filled d levels too high, so such a compound's gap is typically 1 to 2 eV too narrow, and can close."], "values": {"sites": {"Li": {"Vzz_1e21_V_per_m2": 0.01, "asymmetry": 0.0, "isotope": "7Li", "quadrupole_coupling_size_MHz": 0.0099, "highest_NQR_line_MHz": 0.005}, "Ag": {"Vzz_1e21_V_per_m2": -2.02, "asymmetry": 0.0}, "Pd": {"Vzz_1e21_V_per_m2": null}, "Br": {"Vzz_1e21_V_per_m2": 53.3, "asymmetry": 0.42, "Vzz_axis": "towards a neighbouring Pd", "isotope": "79Br", "quadrupole_coupling_size_MHz": 398, "highest_NQR_line_MHz": 205}}}, "structure": {"cell": {"a": 6.556, "c": 12.067}, "sites": [["Li", "2c", "1/3", "2/3", 0.25], ["Ag", "2b", 0, 0, 0], ["Pd", "2d", "2/3", "1/3", 0.25], ["Br", "12i", 0.0187, 0.3606, 0.6297]], "relaxed_in": "r²SCAN+rVV10", "starting_structure": "a calculated one from the Alexandria database"}, "ground_state": {"method": "r²SCAN+rVV10", "program": "dft", "energy_above_hull_meV_per_atom": 15, "magnetic_order": "none"}, "notes_on_the_results": {"notes": ["In 10²¹ V/m², Vzz comes out as −0.32 (asymmetry 0.00) at Pd. That isn't given as a value, since it's what is left of large parts that cancel, on which our codes have disagreed.", "By Löwdin's projections, Br's p orbital along the axis of Vzz holds 1.50 electrons, and the two across it 1.93 each on average. These counts move charge from anions to cations, so they compare only between sites with like neighbours, and to about 0.03 electron. In our tests such counts followed large changes of a gradient, but not always those of about 10%."]}, "run_times": {"this_property": ["r²SCAN+rVV10 single point with electric field gradients (18 atoms, 108 k-points): 7 s on 16 vCPUs (Intel Xeon).", "r²SCAN+rVV10 single point (18 atoms, 108 k-points): 14 s on 16 vCPUs (Intel Xeon).", "Together these used 5.6 vCPU-minutes."]}}